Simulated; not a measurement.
{"material": "amorphous In₅₁Zn₃₉W₁₀ oxide", "family": "amorphous oxide semiconductors", "design": {"base": "In", "second": "Zn", "second_percent": 39, "third": "W", "third_percent": 10, "fourth": null, "fourth_percent": 0}, "nominal_atomic_percent": {"In": 20.77, "O": 59.27, "W": 4.07, "Zn": 15.89}, "method": "One cell of this glass, which learned potentials quenched from the melt and DFT then relaxed. One cell's values scatter about the glass's. Springs kept the hot anions from pairing. So fast a quench leaves more disorder than a real glass has, and the composition may really crystallise or unmix. VASP then calculated the cells in r²SCAN+rVV10 at one k-point, without spin. A cell counts as relaxed if no force is over 0.15 eV/Å. A learned potential proposes how the ions follow a strain or a field, and directions in which it slides are pinned. That can leave one cell's modulus a fifth too high. The moduli are Voigt's averages, an upper bound. Neighbours are counted within 1.32 times the cation's usual distance to its three nearest anions, and their means are over the cations. The mean bond length averages each kind of bond's median. The formation energy is from the elements' crystals and molecules, whose runs had their own cutoff and k-meshes, with no correction. The electrons' responses are plain r²SCAN's. ε∞ is from our DFT code, by perturbation theory on a 3×3×3 mesh, with the cells as VASP had relaxed them. The ions' part of κ is VASP's, with Born charges from a finite field at one k-point. The spectrum is VASP's, of independent electrons on a 3×3×3 mesh, with the empty bands raised by HSE06's shift. Tauc's line is fitted where α is 30,000 to 200,000 per cm, and no gap is given where it ends well below the cells' lowest transitions. The index is at 633 nm, from our DFT code's ε∞, with that spectrum's dispersion.", "check_against_measurements": {"summary": "Against measurements on dense films and bulk glasses of oxides and oxynitrides, this method's mean error, and its root-mean-square error in a change, were: density 1% low and 5% (45 cases); Young's modulus 18% low and 21% (29 cases); index 1% high and 3% (34 cases); dielectric constant κ 3% low and 37% (76 cases); Tauc gap 13% low and 23% (31 cases, and 1 with no value). Over amorphous materials of all sorts, they were 1% high and 2% for 50 bond lengths, and 1% high and 13% for 53 coordination numbers. No formation energy or thermal conductivity was compared. Those cases had ε∞ from VASP's finite field at one k-point, so the index and κ with our DFT code's ε∞ haven't been compared with measurements.", "properties": {"density": {"bar": "met", "least_change_taken_as_resolved": "12%"}, "Young's modulus": {"bar": "missed, with an error in a change of 21% (23% among films), against a bar of 11% and 64% for predicting no change", "least_change_taken_as_resolved": "26%"}, "refractive index": {"bar": "missed, with an error in a change of 4.1% among films, against a bar of 3.5% and 19% for predicting no change", "least_change_taken_as_resolved": "7%"}, "dielectric constant κ": {"bar": "missed, with an error in a change of 37% (45% among films), against a bar of 15% and 90% for predicting no change", "least_change_taken_as_resolved": "57%"}, "mean bond length": {"bar": "missed, with an error in a change of 2.7% among films, against a bar of 2% and 22% for predicting no change", "least_change_taken_as_resolved": "4%"}, "mean coordination number": {"bar": "missed, with an error in a change of 13% (15% among films), against a bar of 10% and 69% for predicting no change", "least_change_taken_as_resolved": "17%"}}}, "atoms_in_the_cell": {"In": 20, "O": 57, "W": 4, "Zn": 15}, "density_g_per_cm3": 6.866, "youngs_modulus_gpa": 99.539, "mean_coordination": 5.359, "mean_bond_length_angstrom": 2.084, "formation_energy_ev_per_atom": -1.786, "static_dielectric_constant": 19.102, "refractive_index": 2.212, "tauc_gap_ev": 2.749, "bulk_modulus_gpa": 100.452, "shear_modulus_gpa": 37.285, "electronic_dielectric_constant": 4.614, "hse06_gap_between_levels_at_gamma_ev": 2.322, "failures": [], "structure_from_the_learned_potential": {"cubic_cell_side_angstrom": 10.615, "positions_angstrom": {"In": [[0.725, 3.024, 2.679], [1.553, 0.462, 5.072], [8.87, 9.575, 4.778], [0.228, 2.073, 10.114], [8.627, 8.765, 1.396], [5.634, 1.544, 0.465], [0.406, 6.142, 1.144], [5.134, 8.86, 10.185], [6.33, 4.009, 5.918], [1.327, 8.587, 3.013], [1.426, 7.971, 6.449], [3.343, 0.444, 8.15], [6.474, 0.596, 6.186], [4.226, 9.35, 5.391], [8.956, 4.919, 8.708], [1.329, 9.248, 10.004], [8.177, 10.072, 9.148], [2.965, 0.528, 1.971], [8.41, 4.159, 1.166], [6.637, 6.764, 3.766]], "O": [[3.334, 1.974, 6.437], [2.265, 6.876, 2.182], [7.196, 8.613, 10.262], [7.853, 9.314, 7.093], [6.232, 2.397, 7.172], [2.221, 1.826, 3.732], [4.303, 2.105, 2.005], [0.065, 5.871, 7.832], [5.617, 7.632, 7.749], [9.302, 1.202, 8.851], [8.101, 3.598, 4.727], [4.491, 6.257, 3.413], [10.103, 7.685, 2.393], [0.226, 3.906, 5.327], [0.151, 8.886, 7.843], [0.034, 4.18, 9.75], [9.745, 9.251, 10.314], [8.454, 0.889, 5.652], [8.23, 6.792, 7.88], [2.214, 3.919, 8.116], [9.68, 2.46, 1.203], [1.38, 0.619, 9.093], [2.516, 6.673, 8.031], [6.272, 8.526, 5.149], [2.918, 9.778, 3.736], [5.025, 10.21, 7.175], [7.032, 5.359, 2.255], [0.343, 1.582, 6.387], [1.738, 2.221, 0.979], [4.098, 2.047, 9.555], [5.125, 6.798, 10.538], [1.158, 6.758, 4.603], [0.303, 9.399, 4.764], [3.036, 4.892, 5.617], [6.746, 8.124, 2.229], [1.447, 9.882, 1.372], [6.568, 6.036, 5.75], [4.947, 10.219, 1.231], [8.586, 7.449, 4.885], [7.05, 2.516, 1.751], [5.116, 4.786, 7.782], [2.266, 5.125, 10.601], [2.411, 9.869, 6.546], [2.299, 4.487, 3.113], [3.337, 9.36, 9.433], [0.822, 7.134, 10.009], [10.142, 4.866, 2.544], [7.381, 3.965, 9.731], [6.646, 0.766, 9.488], [9.973, 1.875, 3.843], [5.372, 0.377, 4.364], [8.816, 6.114, 0.104], [5.188, 3.611, 4.3], [3.414, 7.416, 5.573], [4.767, 4.38, 0.738], [8.17, 10.267, 2.858], [8.864, 3.354, 7.221]], "W": [[7.042, 7.63, 6.742], [2.853, 5.849, 4.104], [1.534, 5.38, 8.891], [9.474, 2.738, 5.542]], "Zn": [[9.767, 7.605, 8.988], [5.644, 3.823, 2.457], [4.143, 6.256, 7.014], [0.032, 0.229, 7.696], [5.583, 4.943, 9.666], [1.904, 3.284, 6.221], [8.541, 1.519, 2.524], [3.761, 6.094, 1.13], [7.593, 2.305, 8.64], [4.332, 3.0, 7.853], [6.087, 9.947, 2.831], [3.259, 3.221, 0.407], [6.931, 6.696, 0.694], [9.903, 6.311, 3.966], [4.148, 2.044, 4.246]]}}, "structure_relaxed_by_dft": {"cubic_cell_side_angstrom": 10.6, "positions_angstrom": {"In": [[0.737, 3.013, 2.665], [1.604, 0.482, 5.126], [8.871, 9.59, 4.809], [0.228, 2.064, 10.088], [8.625, 8.794, 1.435], [5.622, 1.531, 0.456], [0.455, 6.157, 1.181], [5.153, 8.854, 10.126], [6.411, 3.98, 5.931], [1.315, 8.592, 3.053], [1.367, 7.919, 6.502], [3.333, 0.435, 8.162], [6.444, 0.575, 6.201], [4.205, 9.297, 5.415], [8.951, 4.908, 8.616], [1.315, 9.249, 10.01], [8.191, 10.052, 9.102], [2.977, 0.513, 1.987], [8.413, 4.165, 1.128], [6.599, 6.741, 3.721]], "O": [[3.277, 1.921, 6.429], [2.285, 6.901, 2.202], [7.215, 8.577, 10.201], [7.829, 9.329, 7.012], [6.173, 2.367, 7.17], [2.219, 1.824, 3.73], [4.312, 2.093, 2.017], [0.106, 5.894, 7.794], [5.628, 7.603, 7.704], [9.272, 1.229, 8.809], [8.118, 3.619, 4.595], [4.484, 6.226, 3.411], [10.091, 7.675, 2.41], [0.222, 3.901, 5.312], [0.063, 8.854, 7.875], [0.033, 4.146, 9.639], [9.737, 9.309, 10.363], [8.42, 0.942, 5.634], [8.224, 6.779, 7.85], [2.278, 3.931, 8.108], [9.674, 2.463, 1.185], [1.363, 0.615, 9.072], [2.547, 6.671, 8.044], [6.212, 8.473, 5.107], [2.924, 9.766, 3.759], [5.002, 10.163, 7.195], [7.044, 5.364, 2.199], [0.31, 1.6, 6.379], [1.737, 2.199, 0.972], [4.093, 2.045, 9.542], [5.123, 6.793, 10.51], [1.139, 6.74, 4.61], [0.308, 9.424, 4.79], [3.045, 4.848, 5.606], [6.759, 8.123, 2.209], [1.449, 9.865, 1.397], [6.586, 6.006, 5.709], [4.954, 10.188, 1.221], [8.571, 7.457, 4.907], [7.047, 2.517, 1.707], [5.149, 4.774, 7.772], [2.228, 5.095, 0.023], [2.377, 9.806, 6.592], [2.263, 4.49, 3.102], [3.325, 9.355, 9.461], [0.851, 7.134, 10.014], [10.121, 4.853, 2.519], [7.396, 3.976, 9.71], [6.634, 0.728, 9.471], [9.973, 1.859, 3.816], [5.352, 0.367, 4.386], [8.861, 6.154, 0.04], [5.238, 3.584, 4.322], [3.377, 7.374, 5.57], [4.754, 4.382, 0.756], [8.153, 10.268, 2.899], [8.701, 3.422, 7.112]], "W": [[7.063, 7.604, 6.685], [2.836, 5.839, 4.119], [1.546, 5.378, 8.891], [9.435, 2.726, 5.473]], "Zn": [[9.694, 7.565, 9.129], [5.66, 3.806, 2.467], [4.163, 6.235, 7.01], [0.02, 0.217, 7.665], [5.57, 4.936, 9.666], [1.879, 3.286, 6.222], [8.514, 1.524, 2.505], [3.776, 6.107, 1.153], [7.549, 2.301, 8.622], [4.302, 3.013, 7.827], [6.058, 9.93, 2.851], [3.254, 3.216, 0.432], [6.953, 6.714, 0.644], [9.865, 6.28, 3.969], [4.151, 2.049, 4.249]]}}, "run_times": ["r²SCAN response to a field in our DFT code, 4 runs (96 to 103 atoms): 27 to 35 s each on one H100."]}